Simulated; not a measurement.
{"subject": "Segregation of C as an interstitial to the Σ11 (113)[1-10] symmetric tilt boundary of NiSi2 (fluorite)", "series": ["Guests as interstitials at the Σ11 (113)[1-10] symmetric tilt boundary of NiSi2 (fluorite), in which the guest changes", "C as an interstitial at the grain boundaries of NiSi2 (fluorite), in which the boundary changes"], "method": "Plane-wave PAW r²SCAN, at a cutoff of 480 eV, with no spin–orbit coupling, zero-point energy or entropy. The periodic cell has 126 sites and one guest for every 0.72 nm² of the boundary, 8.5 Å from its images. Its size is fixed, and its second boundary, whose atoms are held, is 11.7 Å away. The learned potential PET-MAD proposed forms at the boundary from 62 starts. r²SCAN relaxed 6 of those forms, mostly the likeliest to be lowest. The perfect crystal, in a cell of 96 sites, was searched likewise. Throughout, the perfect crystal included, the guest is an added atom. It may prefer another sort of site, which isn't compared here. A guest beside a vacancy wasn't tried, and a large one may lie lower there. Relaxations ran to 0.015 eV/Å, looser than the program's default, on 5 k-points with a Gaussian smearing of 0.25 eV. Each energy is a single point on 35 k-points, at a smearing of 0.15 eV, with a search for lower electronic states, extrapolated to no smearing. In those the program solves a few k-points and interpolates to the rest, which isn't its default, and the search's trials take a coarser mesh. The other cells' meshes are about as dense. The other methods are such single points on r²SCAN's lowest structures, scaled to their own volume of NiSi2: PBEsol (390 eV, lengths × 1.0007) and RPBE (390 eV, lengths × 1.0174). Neighbours are an element's atoms up to 1.25 times as far as its nearest. A Bader charge is left out where the program warned that the basins are ill-defined. A segregation energy is a form's energy less that of the guest's lowest form in the perfect crystal, so a negative one means that the boundary binds it. Whether the guest would dissolve or precipitate isn't tested.", "known_errors": "In our tests on 6 cases in conducting compounds, twice the area moved the lowest segregation energy by 0.03 eV on average (3% of the mean size, and at most 0.05 eV), and the change in the work of separation by 0.02 eV on average (2% of the mean size, and at most 0.03 eV). Harder searches on other potentials found a form over 0.05 eV lower, in the bulk or at the boundary, in 1 of 20 random cases, and on the faces in 1 of 20. The wider cells were of NiAl, RuAl and TiN, the searches were in those, ZrN and TaN, and neither had a silicide or an antisite. An added guest in a conducting compound has many forms. ", "lab_check": "Too few measurements could be compared to pass or fail our segregation energies in conducting compounds. Against the only one, a loosely measured free energy in NiAl, r²SCAN bound the guest too strongly, by 438% of the measured size.", "clean_boundary": {"method": "r²SCAN", "crystal": "fluorite", "sigma": 11, "disorientation_deg": 50.48, "energy_J_m2": 0.734, "excess_volume_A": 0.31, "work_of_separation_J_m2": 2.15, "roomiest_hole_radius_A": 2.31, "roomiest_hole_radius_in_the_bulk_A": 2.33, "repeat_in_coincidence_cells": 1, "found_by": "A search of 2,707 trials on interatomic potentials, ranked by the learned PET-MAD, varied the grains' slide, the boundary's number of atoms and its repeat, at the crystal's composition. r²SCAN relaxed the lowest candidates, and this is the lowest of those that ended soundly, or the simplest that ties with it."}, "in_the_perfect_crystal": [{"form": "interstitial", "r²SCAN": {"nearest_site_of_the_clean_cell_A": 1.33, "guest_to_neighbours_A": {"Si": [1.78, 1.85, 1.86], "Ni": [1.91]}, "guest_Voronoi_volume_A3": 10.0, "largest_move_of_the_host_A": 0.53, "guest_Bader_charge_e": -2.5}}], "at_the_boundary": [{"form": "interstitial, 0.4 Å from the plane", "such_places_per_nm2": 8.31, "r²SCAN": {"nearest_site_of_the_clean_cell_A": 1.07, "guest_to_neighbours_A": {"Si": [1.84, 1.86, 1.87], "Ni": [2.02]}, "guest_Voronoi_volume_A3": 11.1, "largest_move_of_the_host_A": 0.98, "guest_Bader_charge_e": -2.35, "segregation_energy_eV": -2.16}}, {"form": "interstitial, 1.0 Å from the plane", "such_places_per_nm2": 8.31, "r²SCAN": {"nearest_site_of_the_clean_cell_A": 1.4, "guest_to_neighbours_A": {"Si": [1.85, 1.86, 2.09], "Ni": [2.05, 2.09]}, "guest_Voronoi_volume_A3": 10.8, "largest_move_of_the_host_A": 0.72, "guest_Bader_charge_e": -2.13, "segregation_energy_eV": -1.94}}, {"form": "interstitial, on the plane", "such_places_per_nm2": 4.16, "r²SCAN": {"nearest_site_of_the_clean_cell_A": 1.24, "guest_to_neighbours_A": {"Si": [1.87, 1.88, 1.88], "Ni": [1.91]}, "guest_Voronoi_volume_A3": 10.5, "largest_move_of_the_host_A": 0.67, "guest_Bader_charge_e": -2.3, "segregation_energy_eV": -1.72}}, {"form": "near a site of Ni, whose atom it has pushed into a hole, 2.3 Å from the plane", "such_places_per_nm2": 8.31, "r²SCAN": {"site_without_the_guest": {"neighbours": "7 Si at a mean 2.31 Å", "Voronoi_volume_A3": 11.8}, "guest_off_that_site_A": 0.77, "guest_to_neighbours_A": {"Si": [1.86, 1.89, 1.93], "Ni": [2.03]}, "guest_Voronoi_volume_A3": 11.0, "largest_move_of_the_host_but_for_the_pushed_atom_A": 0.82, "guest_Bader_charge_e": -2.36, "segregation_energy_eV": -1.65}}, {"form": "interstitial, 0.9 Å from the plane", "such_places_per_nm2": 8.31, "r²SCAN": {"nearest_site_of_the_clean_cell_A": 1.43, "guest_to_neighbours_A": {"Si": [1.82, 1.85, 1.88], "Ni": [1.92]}, "guest_Voronoi_volume_A3": 10.9, "largest_move_of_the_host_A": 0.5, "segregation_energy_eV": -1.41}}, {"form": "interstitial, 0.9 Å from the plane", "such_places_per_nm2": 8.31, "r²SCAN": {"nearest_site_of_the_clean_cell_A": 1.33, "guest_to_neighbours_A": {"Si": [1.84, 1.9, 1.94], "Ni": [2.07, 2.16]}, "guest_Voronoi_volume_A3": 10.0, "largest_move_of_the_host_A": 0.59, "guest_Bader_charge_e": -2.27, "segregation_energy_eV": -1.36}}], "lowest_form": {"segregation_energy_eV": {"r²SCAN": -2.16, "PBEsol": -2.04, "RPBE": -1.88}, "agreement": "The methods agree on the sign. In r²SCAN, PBEsol and RPBE the boundary binds the guest. They span 0.28 eV, or 13% of the largest."}, "cohesion": {"method": "The cell is parted at the weakest cut that was found for the clean boundary (others may be as weak) by 13 Å of vacuum, with a dipole correction, and relaxed. The change in the work of separation is the guest's energy on the faces less that in its lowest form at the boundary (Rice and Wang's measure), so a positive one strengthens it and a negative one embrittles it. This is ideal brittle parting, with no plasticity, and it matters only as far as the guest gathers there. r²SCAN relaxed 3 of the potential's forms on the faces.", "lab_check": "Too few measurements could be compared to pass or fail our changes to cohesion in conducting compounds. r²SCAN had the right sign for 0 of 2 guests that mechanical tests find to strengthen NiAl's boundaries, or for 2 of 2 with the guest left where the cut finds it. No other compound was checked.", "with_the_guest_in_its_lowest_form_on_or_just_under_either_face": {"form": "added, 0.4 Å beyond the outermost plane of a face that ends in Ni and Si", "r²SCAN": {"guest_to_neighbours_A": {"Si": [1.82, 1.82, 1.82]}, "largest_move_of_the_host_A": 0.38, "guest_Bader_charge_e": -2.47, "change_in_work_function_eV": -0.03, "segregation_energy_eV": -2.17}, "change_in_work_of_separation_eV_per_guest": {"r²SCAN": 0.0, "PBEsol": 0.06, "RPBE": -0.07}, "at_this_coverage": {"r²SCAN": {"J_m2": 0.0, "percent_of_the_clean_work": 0.0}}, "agreement": "The methods disagree on the sign. In RPBE it lowers the work of separation of the boundary. In PBEsol it raises the work of separation of the boundary. In r²SCAN the value is within 0.05 eV of zero. They span 0.13 eV, or 186% of the largest."}, "with_the_guest_left_where_that_cut_finds_it": {"form": "added, 0.3 Å beyond the outermost plane of a face that ends in Ni and Si", "r²SCAN": {"guest_to_neighbours_A": {"Si": [1.81, 1.82, 1.83]}, "largest_move_of_the_host_A": 0.44, "guest_Bader_charge_e": -2.47, "change_in_work_function_eV": -0.06, "segregation_energy_eV": -2.11}, "change_in_work_of_separation_eV_per_guest": {"r²SCAN": 0.05, "PBEsol": 0.11, "RPBE": -0.03}, "at_this_coverage": {"r²SCAN": {"J_m2": 0.01, "percent_of_the_clean_work": 0.5}}, "agreement": "In PBEsol it raises the work of this parting, which isn't the easiest. In r²SCAN and RPBE the value is within 0.05 eV of zero. They span 0.14 eV, or 127% of the largest."}}, "structure": {"about": "The lowest form at the boundary, relaxed in r²SCAN, in Å, from the guest outwards. The boundary is normal to z.", "cell": [[5.713, -6.316, 0.0], [5.713, 6.316, 0.0], [0.0, 0.0, 23.364]], "atoms": "C 0.00 0.00 0.00; Si -0.32 -1.32 -1.24; Si -1.71 0.68 -0.29; Si 1.68 0.66 -0.46; Ni 1.25 -0.42 1.53; Si -0.60 0.07 2.67; Ni 1.46 -0.54 -2.48; Si 1.48 1.95 1.70; Ni -2.52 -0.47 1.54; Si 1.47 -2.75 0.93; Ni -2.30 -0.51 -2.25; Ni 1.57 3.03 -0.42; Si 1.47 1.86 -2.57; Ni -0.33 -3.47 -0.46; Si -2.42 1.90 1.72; Si -0.46 0.04 -3.52; Si -2.25 -2.73 0.94; Si 1.60 -2.81 -1.74; Si -0.38 3.60 0.91; Ni -2.25 3.01 -0.40; Si 3.66 -0.95 -0.46; Ni -0.49 2.40 2.93; Si -2.29 1.83 -2.48; Si -3.71 -0.95 -0.38; Si -0.36 3.58 -1.74; Si -2.28 -2.84 -1.72; Si 1.36 -1.65 3.42; Si 3.20 0.08 2.64; Ni -0.45 2.36 -3.78; Si -2.44 -1.63 3.47; Si -0.48 -4.48 1.68; Ni -0.53 -1.11 4.73; Si 3.35 0.05 -3.55; Si 1.48 -1.73 -4.36; Ni 3.34 2.43 2.95; Ni 1.40 -3.93 2.96; Si -0.49 1.20 4.95; Si -4.42 0.03 2.63; Si -2.37 -1.65 -4.27; Si -0.43 -4.54 -2.54; Ni 5.04 -0.49 1.52; Si 1.40 2.96 4.17; Si -0.50 -3.36 4.17; Si -4.27 -0.01 -3.40; Ni 3.37 2.41 -3.77; Si -2.41 2.95 4.16; Ni 1.49 -3.98 -3.75; Ni -0.46 -1.14 -5.54; Ni 5.14 -0.52 -2.37; Si -0.55 4.67 3.44; Ni 3.26 -1.11 4.71; Si 0.05 -5.87 -0.42; Si -0.45 1.18 -5.80; Si 1.45 2.93 -5.00; Si -0.43 -3.40 -4.98; Si 3.31 1.20 4.94; Si 1.37 -0.55 5.92; Si -2.35 2.92 -5.01; Si -0.48 4.63 -4.30; Si -2.44 -0.54 5.91; Ni -4.36 -1.12 4.72; Ni 1.41 1.76 6.13; Ni 3.35 -1.14 -5.61; Si -4.31 1.19 4.94; Si 3.36 1.18 -5.79; Ni -2.40 1.76 6.13; Si 1.43 -0.56 -6.77; Ni -4.27 -1.13 -5.53; Si -0.52 -2.31 6.69; Si -2.38 -0.57 -6.74; Si -4.25 1.16 -5.76; Ni 1.45 1.75 -6.97; Ni -2.36 1.74 -6.97; Ni -0.50 -4.56 6.13; Si -0.50 2.29 7.40; Si 3.28 -2.30 6.69; Si 5.17 -0.55 5.91; Si -0.48 -2.32 -7.53; Si 1.38 4.01 6.69; Ni 1.38 -1.76 7.92; Ni -0.45 -4.57 -6.96; Si 1.44 0.59 8.20; Si 3.31 2.29 7.41; Ni -2.43 -1.75 7.91; Si 1.40 -4.03 7.40; Si -2.36 0.60 8.20; Si -0.46 2.28 -8.25; Si 3.33 -2.33 -7.56; Si 1.43 4.01 -7.52; Si -0.45 5.75 -6.76; Ni 1.41 -1.77 -8.76; Ni -0.53 4.56 7.91; Si 1.45 0.59 -9.05; Si 3.35 2.28 -8.25; Ni -2.39 -1.76 -8.75; Si -0.54 -1.22 9.17; Si 1.44 -4.04 -8.24; Si -2.36 0.58 -9.05; Ni -0.43 1.11 9.32; Si 3.27 -1.22 9.17; Ni -0.48 4.55 -8.75; Ni 3.38 1.11 9.32; Si -0.46 -5.72 8.20; Si -0.52 -1.23 -10.02; Si -4.35 -1.22 9.17; Ni -0.43 1.11 -10.16; Ni -4.24 1.11 9.32; Si 1.28 -2.94 9.93; Si -0.62 3.38 9.93; Si 3.30 -1.23 -10.02; Si -2.53 -2.94 9.93; Si -0.45 -5.73 -9.04; Ni 3.38 1.11 -10.16; Si -4.32 -1.22 -10.02; Ni -4.24 1.11 -10.16; Si 1.28 -2.94 -10.78; Si -0.62 3.38 -10.78; Si -1.10 0.10 11.26; Si 0.84 1.60 11.26; Si -2.53 -2.94 -10.78; Ni -0.64 -2.35 11.26; Si 2.71 0.10 11.26; Si -2.97 1.60 11.26; Ni 3.16 -2.35 11.26; Ni 1.26 3.96 11.26; Si -1.06 -4.71 11.26; Si -4.90 0.10 11.26"}, "run_times": ["relaxations with the learned potential PET-MAD, which propose the guest's sites, 3 runs (96 to 126 atoms): 155 to 336 s each on 16 vCPUs (AMD EPYC).", "r²SCAN relaxation, 22 runs (96 to 127 atoms): 52 to 396 s each on 8 vCPUs (AMD EPYC, Intel Xeon).", "r²SCAN single point, with a search for lower electronic states, in the DFT code, 2 runs (96 to 97 atoms): 416 to 447 s each on 8 vCPUs (AMD EPYC).", "PBEsol stresses of the perfect crystal, for its lattice, in the DFT code (3 atoms): 6 s on 16 vCPUs (AMD EPYC).", "PBEsol single point, with a search for lower electronic states, in the DFT code, 2 runs (96 to 97 atoms): 225 to 269 s each on 8 vCPUs (AMD EPYC, Intel Xeon).", "RPBE stresses of the perfect crystal, for its lattice, in the DFT code (3 atoms): 6 s on 16 vCPUs (AMD EPYC).", "RPBE single point, with a search for lower electronic states, in the DFT code, 2 runs (96 to 97 atoms): 223 to 258 s each on 8 vCPUs (AMD EPYC).", "r²SCAN single point, with a search for lower electronic states, in the DFT code, 5 runs (126 to 127 atoms): 33 to 53 s each on one H200.", "r²SCAN single point, with a search for lower electronic states, in the DFT code, 3 runs (127 atoms): 372 to 475 s each on 16 vCPUs (AMD EPYC, Intel Xeon).", "r²SCAN single point, with a search for lower electronic states, in the DFT code, 2 runs (126 to 127 atoms): 29 to 47 s each on one H100.", "PBEsol single point, with a search for lower electronic states, in the DFT code, 5 runs (126 to 127 atoms): 15 to 22 s each on one H200.", "RPBE single point, with a search for lower electronic states, in the DFT code, 5 runs (126 to 127 atoms): 16 to 29 s each on one H200."]}